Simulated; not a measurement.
{"formula": "C11H10O3", "space_group": "P2_1", "property": "point defect", "of": {"defect": "O vacancy", "site": ["O", "2a", 0.2066, 0.9955, 0.9054]}, "method": {"name": "HSE06 supercell at one k-point, with the atoms held where r²SCAN+rVV10 left them after a search in PBEsol, and corrected for its size", "program": "VASP 6.6.1, with our DFT code for the band gap and the permittivities, and pydefect 0.10.1 for the correction", "known_error": "Seven anion vacancies' levels were 0.5 eV from measured ones on average."}, "notes": ["Charges from +2 to −2 were calculated, in a supercell of 96 atoms whose images lie 9.4 Å apart. There, at one mean-value k-point, away from Γ, VASP relaxed 18 defect structures with PBEsol, and then, with r²SCAN+rVV10, the best at each charge that the defect held. A relaxation stops, often at its first step in the second functional, once it is predicted to gain under 4 meV more in the first or 8 meV in the second, and that gain is counted. One that runs out of steps may have up to 50 meV left. The size correction (after Kumagai and Oba) uses a static permittivity of 3.2 to 5.3 by axis. Of three sites it is on the one that is lowest at a charge of 0, by 2.52 and 2.78 eV in PBEsol. Its other charges were started only there, and on another site its levels may differ.", "Only the nearest neighbours are listed, so longer bonds may be left out.", "The remaining notes are on the crystal's structure and ground state.", "In a crystal of molecules, the gap in r²SCAN+rVV10 was typically 35 to 45% narrower than by G₀W₀ in our tests."], "caution": "Some of these results are doubtful; see the notes after them.", "structure": {"cell": {"a": 7.107, "b": 6.103, "c": 10.294, "beta": 99.34}, "sites": [["C", "2a", 0.0067, 0.0001, 0.0682], ["C", "2a", 0.0017, 0.5, 0.7923], ["C", "2a", 0.058, 0.5159, 0.5076], ["C", "2a", 0.0956, 0.5032, 0.3801], ["C", "2a", 0.1714, 0.481, 0.75], ["C", "2a", 0.2097, 0.9963, 0.0342], ["C", "2a", 0.2024, 0.4715, 0.615], ["C", "2a", 0.2764, 0.4428, 0.3565], ["C", "2a", 0.3842, 0.4126, 0.5898], ["C", "2a", 0.3901, 0.9841, 0.8632], ["C", "2a", 0.4201, 0.3972, 0.4616], ["H", "2a", -0.0144, 0.5377, 0.297], ["H", "2a", 0.0834, 0.0607, 0.4752], ["H", "2a", 0.1325, 0.0081, 0.2744], ["H", "2a", 0.2981, 0.4667, 0.8247], ["H", "2a", 0.301, 0.4314, 0.2555], ["H", "2a", 0.3592, 0.9915, 0.7563], ["H", "2a", 0.4794, 0.1216, 0.9023], ["H", "2a", 0.4607, 0.8304, 0.8955], ["H", "2a", 0.4389, 0.8506, 0.5556], ["H", "2a", 0.4966, 0.3815, 0.6723], ["O", "2a", 0.1309, 0.4998, 0.0206], ["O", "2a", 0.2066, 0.9955, 0.9054], ["O", "2a", 0.3533, 0.9928, 0.116]], "relaxed_in": "r²SCAN+rVV10", "starting_structure": "a measured one from the Crystallography Open Database"}, "values": {"host_band_gap_eV": 2.65, "stable_charges": [0], "transition_levels": []}, "ground_state": {"method": "r²SCAN+rVV10", "program": "our DFT code", "energy_above_hull_meV_per_atom": 234, "magnetic_order": "none"}, "notes_on_the_results": {"notes": ["VASP then ran HSE06 on two of the defect's structures and on the perfect cell, with the atoms held. Those are the states that were stable in r²SCAN or might become so, and the hybrid hasn't tested any other charge. The valence-band top is the perfect cell's highest level, moved by r²SCAN's step from its k-point to the true top, and the gap of 2.6 eV is HSE06's by our DFT code.", "The defect is neutral at every Fermi level, with no level found in the gap. No positive state was found to be stable in the gap. No negative state was found to be stable in the gap (though the crossing (0/−1) lies only 0.22 eV inside the conduction band).", "Counting from the valence-band top, the study from r²SCAN+rVV10's energies, in the same gap, has no level in the gap.", "At a charge of 0, one H atom nearby moves 1.7 Å, into the empty site, and then has 1 C at 1.09 Å, and two C have formed a bond of 1.49 Å.", "At a charge of −1, HSE06 leaves a force of 0.7 eV/Å, net of any in the perfect cell, on an atom of a localised state that misses being stable by 0.22 eV, so that state might gain up to some tenths of an eV by relaxing.", "HSE06 often makes so wide a gap too narrow, by a few tenths of an eV or, in the widest, by over 2 eV, so levels may lie further from one edge or both than is given, and one just inside the true gap may be missed.", "The remaining notes are on the crystal's structure and ground state.", "Its volume ends 9% smaller and its cell's b ends 7% shorter than in the measured structure from which it began. The calculation leaves out thermal and zero-point expansion."]}, "run_times": {"this_property": ["Our DFT code, r²SCAN single point, 2 runs (48 atoms): 10 s (24 k-points) and 17 s (90 k-points) on 16 vCPUs (Intel Xeon).", "Our DFT code, r²SCAN single point with band energies, 3 runs (48 atoms): from 15 s (48 k-points, bands at 4 k-points) to 19 s (24 k-points, bands at 76 k-points) on 16 vCPUs, summing to 52 s.", "Our DFT code, HSE06 single point with band energies (48 atoms, 24 k-points, bands at 2 k-points): 8.4 min on 16 vCPUs (Intel Xeon).", "Our DFT code, r²SCAN DFPT Γ-point phonons, permittivity and Born charges with their ground state (48 atoms, 36 k-points, further k-points of its own for the field's response): 3.9 min on 16 vCPUs (Intel Xeon).", "pydefect, finite-size charge corrections, 18 runs: 2 to 3 s each on 4 vCPUs (AMD EPYC), summing to 38 s.", "Its runs, timed or not, include those on the perfect crystal, and the semilocal search for the defect's structures."]}}